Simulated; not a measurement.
{"formula": "Ca2Ir3O8", "space_group": "C2/m", "property": "band gap", "method": {"name": "HSE06, without phonons or spin–orbit coupling", "program": "The DFT code (and the DFT code for the ground state's spin–orbit coupling)", "known_error": "In our one test on a magnet of a 4d or 5d metal HSE06's gap was about 2 eV wider than the measured one, and in 44 magnetic insulators of 3d metals it missed by 0.7 eV on average."}, "notes": ["Whether the gap is direct is judged in the zone of the magnetic cell, which is twice as large as the crystal's primitive cell and folds its bands.", "Spin–orbit coupling, which is left out, may change this gap.", "An atomic sphere holds only a third to three quarters of a 4d or 5d ion's spin.", "The remaining notes are on the crystal's structure and ground state.", "The magnetic orders were compared without spin–orbit coupling, which is strong on Ir, and can change which is lowest.", "r²SCAN can choose the wrong magnetic order, or give one to a crystal that really has none."], "caution": "Some of these results are doubtful; see the notes after them.", "structure": {"cell": {"a": 10.878, "b": 6.293, "c": 5.288, "beta": 111.01}, "sites": [["Ca", "4i", 0.2787, 0, 0.8392], ["Ir", "2a", 0, 0, 0], ["Ir", "4h", 0, 0.2556, 0.5], ["O", "4i", 0.0979, 0, 0.4154], ["O", "4i", 0.4003, 0, 0.5577], ["O", "8j", 0.1051, 0.2216, 0.8951]], "relaxed_in": "r²SCAN", "starting_structure": "a calculated one from the Alexandria database"}, "values": {"band_gap_eV": 1.45, "gap_type": "indirect", "least_direct_gap_eV": 1.5, "band_gap_with_spin_orbit_eV": null, "sizes_of_the_largest_moments_within_atomic_spheres_μB": {"Ir": 0.47, "O": 0.2}}, "ground_state": {"method": "r²SCAN", "program": "The DFT code, and the DFT code for spin–orbit coupling, in r²SCAN's locally collinear form", "energy_above_hull_meV_per_atom": 55, "band_gap_eV": 0.32, "band_gap_with_spin_orbit_eV": 0.39, "magnetic_order": "antiferromagnetic"}, "notes_on_the_results": {"notes": ["HSE06 can hold up moments and open a false gap in a compound of a 4d or 5d metal that is really a metal, as many ruthenates and molybdates are.", "HSE06 with spin–orbit coupling isn't set up here for magnets. The change that the coupling makes in r²SCAN would leave a gap of 1.51 eV, but what it does to this partly filled shell there needn't hold in HSE06.", "The remaining notes are on the crystal's structure and ground state.", "In its magnetic order, a distortion strains the crystal by up to 0.6% and shifts atoms by up to 0.02 Å, which is averaged out in the structure that is given.", "The two runs' gaps are 0.39 eV with the coupling and 0.33 eV without it. The gap with the coupling is given as it stands, so its difference from the ground state's own gap includes the change of PAW data. With the coupling, single spins ended up to 77° from their starting order and axis, so its changes include that.", "With spin–orbit coupling, Ir's spin density can point many ways within each atom, and r²SCAN has no unique form for that. The run with it takes the locally collinear form, which follows the spin's direction at each point. The gap and Ir's spin can depend strongly on that choice, and on the code. The projected form, which is the DFT code's default and takes only the spin along one axis, tends to give narrower gaps, and the multicollinear form wider ones. None is known to be the most accurate."]}, "run_times": {"this_property": ["HSE06 single point with band energies (26 atoms, 24 k-points, bands at 8 k-points, spin-polarised): 1.9 min on 16 vCPUs (AMD EPYC)."]}}